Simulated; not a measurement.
{"formula": "Ac2CuSbS5", "space_group": "Cmc2_1", "property": "electric field gradients and quadrupole couplings", "method": {"name": "r²SCAN", "program": "dft", "known_error": "In our tests on 74 crystals, 83 quadrupole couplings of various elements lay typically 10% from the measured ones, and within 25% four times in five, though small ones can be far off."}, "notes": ["The gradients are for atoms at rest. Vzz is the tensor's principal value of largest size. A coupling is the size of eQVzz/h, for the isotope's tabulated quadrupole moment Q (Stone, IAEA, INDC(NDS)-0833, 2021). A site's number counts its element's sites in the structure's order.", "Spin–orbit coupling is left out, which can move the gradients at and beside Sb. In our tests it moved some heavy elements' by next to nothing, and Bi's in Bi₂Se₃ by over half.", "We haven't compared a gradient at Ac1 and Ac2 with measurement, so the known error doesn't cover it.", "The remaining notes are on the crystal's structure and ground state.", "r²SCAN puts Cu's and Ag's filled d levels too high, so such a compound's gap is typically 0.6 to 1.1 eV too narrow, and can close."], "values": {"sites": {"Cu": {"Vzz_1e21_V_per_m2": 2.51, "asymmetry": 0.11, "Vzz_axis": "towards a neighbouring S", "isotope": "63Cu", "quadrupole_coupling_size_MHz": 13.3, "highest_NQR_line_MHz": 6.68}, "Ac1": {"Vzz_1e21_V_per_m2": 13.4, "asymmetry": 0.36}, "Ac2": {"Vzz_1e21_V_per_m2": 11.9, "asymmetry": 0.3}, "Sb": {"Vzz_1e21_V_per_m2": -12.7, "asymmetry": 0.28, "isotope": "121Sb", "quadrupole_coupling_size_MHz": 167, "highest_NQR_line_MHz": 49.3}, "S1": {"Vzz_1e21_V_per_m2": 2.64, "asymmetry": 0.3, "isotope": "33S", "quadrupole_coupling_size_MHz": 4.43, "highest_NQR_line_MHz": 2.25}, "S2": {"Vzz_1e21_V_per_m2": 3.93, "asymmetry": 0.33, "isotope": "33S", "quadrupole_coupling_size_MHz": 6.59, "highest_NQR_line_MHz": 3.36}, "S3": {"Vzz_1e21_V_per_m2": -6.28, "asymmetry": 0.04, "isotope": "33S", "quadrupole_coupling_size_MHz": 10.5, "highest_NQR_line_MHz": 5.27}, "S4": {"Vzz_1e21_V_per_m2": -7.08, "asymmetry": 0.38, "isotope": "33S", "quadrupole_coupling_size_MHz": 11.9, "highest_NQR_line_MHz": 6.09}, "S5": {"Vzz_1e21_V_per_m2": 8.54, "asymmetry": 0.3, "isotope": "33S", "quadrupole_coupling_size_MHz": 14.3, "highest_NQR_line_MHz": 7.27}}}, "structure": {"cell": {"a": 4.078, "b": 17.301, "c": 12.115}, "sites": [["Cu", "4a", 0, 0.0001, 0], ["Ac", "4a", 0, 0.3774, 0.1679], ["Ac", "4a", 0, 0.3862, 0.7881], ["Sb", "4a", 0, 0.3135, 0.4712], ["S", "4a", 0, 0.0019, 0.1927], ["S", "4a", 0, 0.137, 0.4741], ["S", "4a", 0, 0.1975, 0.1331], ["S", "4a", 0, 0.2065, 0.8199], ["S", "4a", 0, 0.4558, 0.4307]], "relaxed_in": "r²SCAN", "starting_structure": "a calculated one from the Alexandria database"}, "ground_state": {"method": "r²SCAN", "program": "dft", "energy_above_hull_meV_per_atom": 22, "magnetic_order": "none"}, "notes_on_the_results": {"notes": ["Among the atoms of Cu, Vzz lies along 2 different directions.", "By Löwdin's projections, Cu's d orbitals hold 9.77 electrons, and dxy + dx²−y² − (dxz + dyz)/2 − dz² is 0.00, with z along the axis of Vzz. These counts move charge from anions to cations, so they compare only between sites with like neighbours, and to about 0.03 electron. A positive imbalance makes Vzz more positive, but uneven p orbitals, which aren't counted, often outweigh it."]}, "run_times": {"this_property": ["r²SCAN single point with electric field gradients (18 atoms, 120 k-points): 63 s on 4 vCPUs (Intel Xeon).", "r²SCAN single point (18 atoms, 120 k-points): 88 s on 4 vCPUs (Intel Xeon).", "Together these used 10 vCPU-minutes."]}}